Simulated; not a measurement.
{"formula": "ErCoC2", "space_group": "Amm2", "property": "optical response and colour of a metal", "method": {"name": "r²SCAN", "program": "our DFT code", "known_error": "In our tests on 21 metals, its reflectance near 633 nm missed the measured one by 4 percentage points in the median, but by 19 to 28 in copper, TiN and AuAl₂, and in an earlier test by 38 in VN."}, "notes": ["The spectrum is that of independent particles, without local fields or spin–orbit coupling. The free electrons' damping isn't calculated, but taken as 0.1 eV. The transitions between bands are smeared by 0.1 eV, and their lifetimes, which would smooth peaks and dips, are left out.", "A reflectance is a flat surface's at normal incidence, and the colour is that of its mirror reflection in daylight. They and ε are means over polarisations. The film is free-standing and has that mean ε, and the sunlight is AM1.5G. The sphere is far smaller than the wavelength, and a value for a range is a mean over photon energy. The dip is the lowest clear local minimum from 390 to 750 nm, and its place is only rough.", "The 4f electrons of Er are held in the core, so every transition from or to them is missing.", "The lowest plasmon is taken as the first energy at which ε₁ rises through zero with an ε₂ under 2, or under 5 if that zero is sharp. The strongest peak of energy loss can lie far higher. Over 8 eV ε₁ often grazes zero, so the plasmon can be many eV wide, and another zero could have counted. Its energy hasn't been tested against measurement.", "The remaining notes are on the crystal's structure and ground state.", "Er is calculated as trivalent, with its 4f electrons held in the core, so their moment and levels are left out. Its PAW file is pslibrary's, regenerated with an added f projector that was set by agreement with VASP."], "values": {"unscreened_plasma_energy_of_free_electrons_eV": 2.34, "least_unscreened_plasma_energy_over_polarisations_eV": 2.06, "polarisation_of_plasmon_and_onset": "along a", "lowest_plasmon_eV": 17.93, "interband_onset_eV": null, "reflectance_percent": {"450 nm": 39, "550 nm": 34, "633 nm": 38, "650 nm": 39}, "permittivity_at_633_nm": {"ε1": 5.4, "ε2": 13}, "dip_in_reflectance": {"wavelength_nm": 540, "reflectance_percent": 34}, "interband_ε2": {"0.5 eV": 15, "0.75 eV": 22, "1 eV": 13, "1.25 eV": 14, "1.5 eV": 12, "2 eV": 13, "3 eV": 12, "5 eV": 5.5}, "colour_CIELAB": {"L*": 66, "a*": 5, "b*": -5, "C*": 7}, "sunlight_absorbed_by_an_opaque_piece_percent": 56, "daylight_through_a_10_nm_film_percent": 39, "width_of_hyperbolic_range_eV": 0.48, "absorption_of_a_small_sphere_in_water_um2_per_um3": {"400 to 700 nm": 12, "700 to 1350 nm": 8.6}, "mean_interband_ε2_from_800_to_2500_nm": 16}, "structure": {"cell": {"a": 3.499, "b": 4.456, "c": 5.933}, "sites": [["Er", "2a", 0, 0, 0], ["Co", "2b", 0.5, 0, 0.3842], ["C", "4e", 0.5, 0.1544, 0.693]], "relaxed_in": "r²SCAN", "starting_structure": "a calculated one from the Materials Project"}, "ground_state": {"method": "r²SCAN", "program": "our DFT code", "energy_above_hull_meV_per_atom": 0, "magnetic_order_without_4f_moments": "none"}, "notes_on_the_results": {"notes": ["The free electrons' plasma energy is 2.34 eV (2.7 along a, 2.1 along b and 2.3 along c). The plasmon is given for light polarised along a, where the crystal conducts best. That polarisation's ε₁ first rises through zero at 0.42 eV, but with an ε₂ of 29 that is too damped to count as a plasmon. The lowest zero that is sharp, or has little loss, is the plasmon at 17.93 eV.", "Up to 8 eV, the mean ε₂ of the transitions between bands has local peaks of 25 at 0.7 eV, 12 at 2.9 eV and 7.2 at 6.1 eV. For light polarised along a, the ε₂ of the transitions between bands is already over 1 at 0.3 eV, the lowest energy that is looked at, so no onset is given. A clear window, in which it stays under 1 just above the plasmon, is looked for only where the plasmon lies under 5 eV.", "At 633 nm, by axis, ε is 2.6 + 3.2i along a, 12 + 21i along b and 1.8 + 16i along c. Depending on the polarisation, it reflects 17% along a, 49% along b and 49% along c, a contrast of 33 points by the unrounded values.", "Between 0.5 and 5 eV, a small sphere of it in water absorbs with its most prominent peak at 4.56 eV, where its cross-section for each volume is 50 μm² per μm³ and ε is −0.17 + 7.4i for the polarisation that absorbs most. The sphere's plasmon needs ε₁ near −3.5 and a small ε₂.", "From 0.94 eV to 1.42 eV the crystal is hyperbolic: ε₁ is negative for one polarisation and positive for another, and in both larger in size than ε₂. The loss matters least at 1.24 eV, where ε is −9.7 + 7.6i along a, 21 + 16i along b and 16 + 20i along c. Its lower end is set by the negative ε₁, and just beyond it ε is −22 + 23i along a. Its upper end is set by the negative ε₁, and just beyond it ε is −4.5 + 4.5i along a."]}, "run_times": {"this_property": ["Our DFT code, r²SCAN single point with independent-particle optics (4 atoms, 1,280 k-points, 26 empty bands): 7.5 min on 4 vCPUs (AMD EPYC)."]}}